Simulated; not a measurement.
{"property": "capture of carriers at a defect's level", "host": "diamond", "formula": "C", "space_group": "Fd-3m", "defect": "Be on a site of C next to an interstitial C", "symbol": "Be_C–C_i", "level": "(0/-1)", "method": "Every value is calculated by DFT, and not measured, in our plane-wave PAW DFT code. Each is under its method's name: the screened hybrid HSE06; DD-r²SCAN, which is r²SCAN with a share of 1/ε∞ = 0.173 of unscreened exact exchange; the middle-range hybrid HISS; or plain r²SCAN, whose gap is too narrow. The cell has 216 sites, on r²SCAN's lattice, with a shifted 2×2×2 k-mesh and smooth cutoffs centred on 390 eV (HSE06, DD-r²SCAN, HISS and r²SCAN). Each charge's start came from a search of many sites, shapes and spins in r²SCAN and HSE06, on an earlier build. HSE06 relaxed those starts. To find two states that a downhill path joins, one charge's structure is then given the other charge and relaxed. Each method relaxed both states at those spins, and followed each along the line through the minima, with closed shells kept unpolarised. Lower electronic states were searched for at both minima's structures, and not at the other points. The points take a looser SCF tolerance than the default, which moved a test's energy by under 0.2 meV. Where the carrier leaves its orbital on the defect, the difference of the two curves is extended as a straight line. Levels have Kumagai and Oba's correction (Phys. Rev. B 89, 195205), and count from that method's own band edges. Cross-sections follow Alkauskas, Yan and Van de Walle (Phys. Rev. B 90, 075202), on each method's anharmonic curves. All take HSE06's electron–phonon coupling with the bands within 26 meV of the edge, uncorrected for the cell's charge, and a point charge's Sommerfeld factor at HSE06's harmonic mean mass. That analysis is by our own code. There is no spin–orbit coupling, dispersion term, vibrational entropy or narrowing of the gap by vibrations.", "lab_check": {"result": "This kind missed most of the marks that were set before it was compared with measurements. Only its levels passed. The figures are HSE06's, mostly for Si, Ge and GaN, and no gate oxide or silicon nitride was checked.", "levels": "Passed in HSE06 and DD-r²SCAN, and missed in the other two. 55 of 57 were found, and missed by 0.13 eV on average (10% of the gap), and by up to 0.67. DD-r²SCAN's missed by 0.13, HISS's by 0.18 and r²SCAN's by 0.28. Differences within a host missed by 0.14 eV, which is 90% of their mean size, though those over 0.2 eV had the right sign in 93% of pairs. The only three in oxides (Ga₂O₃ and ZnO) were all about 0.4 eV too shallow (34 to 71% of their depth). HSE06's gaps of GaN and AlN are 8% too narrow, and the other hybrids' 5 to 16% too wide. Oxides' gaps may be further off.", "relaxation_energies": "Missed. 20 were too large by 0.17 eV on average (53% of the measured mean), as an offset and not a factor, and the other hybrids' were larger still. In GaN about 0.07 eV of that comes from how the measured ones are defined. Changes within a host were good to 28%, and those over 0.1 eV had the right sign in 96% of pairs. Ten phonon energies were 37% too low, largely as they leave out the ions beyond the cell.", "light": "Missed. All 16 energies were too low, by 0.45 eV on average (17%; DD-r²SCAN's missed by 12% and HISS's by 11%) and by up to 1.3 in ZnO, though changes over 0.2 eV within a host all had the right sign. Ten widths in GaN were within 11% on average, but their order was unreliable.", "cross_sections": "Missed badly. 30 of 44 got a value. The 16 that release under three times their relaxation energy were off by a median factor of 10, and by up to 10⁵. The other 14 were off by a median factor of about 6,000, and by up to 10¹⁰ or more, nearly all too low, as were all 7 at attractive centres.", "barriers": "Missed. The cross-sections' own had a value for only 11, which missed by 0.02 eV on average, or as much as their size. Of the 16 classical barriers on the curves, 8 were under 0.1 eV, and the rest were 0.12 to 2.3 eV. So a high barrier or a small cross-section here doesn't show that the real capture is slow."}, "known_error": "A random sample, of 69 levels of 25 defects, was repeated in HSE06 in a cell about twice as large, at one k-point. In gaps over 2 eV the levels moved by 0.3% of the gap on average, the relaxation energies by 1.5% of their mean and the barriers by 5% of theirs. In narrower gaps those were 1.3%, 7% and 27%, the last mostly in a few cases. Cross-sections typically moved under twofold, but at worst by over 10⁵ (in Ge). By the later, fuller set of those repeats, about one in nine distances between the minima, and one in seven Huang–Rhys factors, moved by 10% or more. Searching 26 crossings in all coordinates changed their barriers by about 20% of their mean, and lowered 5 by over 0.1 eV. In a small cell, VASP's HSE06 repeated 172 sums of the two relaxation energies to 0.3% of their mean in the wider gaps, and to 0.5% in the narrower. In one more it ended in another electronic state, and was 55% higher. A barrier that rests on an extended curve is rough. Searching 61 defects again, with three times the random moves, found a lower state at 7 of their 183 stable charges (4%).", "definitions": "Q is the mass-weighted distance along the straight line from the higher charge's minimum (x = 0) to the lower's (x = 1). A charge's relaxation energy is its energy at the other's structure above its own minimum. Its phonon energy is from the cell's curvature along Q about that minimum, and its Huang–Rhys factor counts the phonons in its relaxation. A barrier on the curves is the least classical energy at which the two states meet, with the carrier at its band's edge. Tunnelling or a crossing off the line can make a real activation energy far lower, and a repulsive centre's field adds to it. Marcus's is (released − λ)²/4λ, for the mean relaxation energy λ, where the two are within twofold. A capture is inverted if it releases more than the final charge's relaxation energy. Light's energies are vertical ones, between the level and that band's edge. They're given where they lie in the gap and both charges keep the carrier on the defect, and don't show that it glows. A width is at half height, for a Gaussian. It takes one vibration along the line for all those in the cell, and so is narrower than they would give wherever soft and stiff ones both take part. A cross-section is for direct capture by many phonons alone, into one final structure, and is the coefficient over √(3kT/m), with the density-of-states mass. It leaves out capture through excited or hydrogen-like states, other vibrations, Auger capture and light, so a real one can be far larger. The carrier is taken to be in its band, though many oxides trap holes by themselves. A host's atom between the sites, with an empty site beside it, has sometimes just swung aside by about 1 Å, with its bonds whole. A small v is a vacancy.", "notes_with_values_in_HSE06_unless_they_name_another_method": ["Some of these results are doubtful; see the notes after them."], "band_gap_eV": {"HSE06": 5.29, "DD-r²SCAN": 5.59, "HISS": 6.02, "r²SCAN": 4.36}, "level_above_valence_band_eV": {"HSE06": 2.79, "DD-r²SCAN": 2.78, "HISS": 2.95, "r²SCAN": 2.29}, "distance_between_the_minima_u½Å": {"HSE06": 0.7, "DD-r²SCAN": 0.63, "HISS": 0.74, "r²SCAN": 0.51}, "longest_move_of_an_atom_Å": {"HSE06": 0.16, "DD-r²SCAN": 0.14, "HISS": 0.17, "r²SCAN": 0.1}, "states": [{"charge": 0, "net_spin_μB": 0, "structure_in_HSE06": "One Be lies on a 4-fold site of C, with 5 C at 1.53 to 1.81 Å. One C lies 0.75 Å from a 4-fold site of C, with 2 C at 1.26 to 1.35 Å and 1 Be at 1.53 Å. Those two atoms are 1.53 Å apart. Of the host's other atoms, these have drawn apart: C–C from 1.54 to 2.31 Å.", "relaxation_energy_eV": {"HSE06": 0.26, "DD-r²SCAN": 0.23, "HISS": 0.3, "r²SCAN": 0.15}, "phonon_energy_meV": {"HSE06": 68, "DD-r²SCAN": 71, "HISS": 70, "r²SCAN": 71}, "Huang_Rhys_factor": {"HSE06": 3.8, "DD-r²SCAN": 3.2, "HISS": 4.3, "r²SCAN": 2.1}}, {"charge": -1, "net_spin_μB": 1, "structure_in_HSE06": "One Be lies on a 4-fold site of C, with 5 C at 1.60 to 1.82 Å. One C lies 0.73 Å from a 4-fold site of C, with 2 C at 1.25 to 1.34 Å and 1 Be at 1.60 Å. Those two atoms are 1.60 Å apart. Of the host's other atoms, these have drawn apart: C–C from 1.54 to 2.35 Å.", "relaxation_energy_eV": {"HSE06": 0.18, "DD-r²SCAN": 0.17, "HISS": 0.2, "r²SCAN": 0.15}, "phonon_energy_meV": {"HSE06": 56, "DD-r²SCAN": 60, "HISS": 57, "r²SCAN": 68}, "Huang_Rhys_factor": {"HSE06": 3.1, "DD-r²SCAN": 2.8, "HISS": 3.5, "r²SCAN": 2.2}}], "electron_capture": {"reaction": "Be_C–C_i(0) + e⁻ → Be_C–C_i(-1)", "centre": "neutral", "energy_released_eV": {"HSE06": 2.51, "DD-r²SCAN": 2.8, "HISS": 3.07, "r²SCAN": 2.07}, "barrier_rests_on_an_extended_curve_in": "DD-r²SCAN, HISS and r²SCAN", "barrier_on_the_curves_eV": {"HSE06": "not found, as the level stops moving", "DD-r²SCAN": "over 2.5", "HISS": "over 2.5", "r²SCAN": "over 2.5"}, "Marcus's_barrier_eV": {"HSE06": "over 2.5", "DD-r²SCAN": "over 2.5", "HISS": "over 2.5", "r²SCAN": "over 2.5"}, "emitted_light_eV": {"HSE06": 2.33, "DD-r²SCAN": 2.63, "HISS": 2.87, "r²SCAN": 1.92}, "its_width_at_0_K_eV": {"HSE06": 0.21, "DD-r²SCAN": 0.22, "HISS": 0.22, "r²SCAN": 0.24}, "absorbed_light_that_frees_the_carrier_eV": {"HSE06": 2.77, "DD-r²SCAN": 3.03, "HISS": 3.37, "r²SCAN": 2.22}, "direct_multiphonon_cross_section_at_300_K_cm²": {"DD-r²SCAN": "under 1e-24", "HISS": "under 1e-24", "r²SCAN": "under 1e-24"}, "in_HSE06": {"coupling_eV_per_u½Å": 0.083, "coupling_taken_at": "Be_C–C_i(-1)", "Sommerfeld_factor_at_300_K": 1.0}}, "hole_capture": {"reaction": "Be_C–C_i(-1) + h⁺ → Be_C–C_i(0)", "centre": "attractive", "energy_released_eV": {"HSE06": 2.79, "DD-r²SCAN": 2.78, "HISS": 2.95, "r²SCAN": 2.29}, "barrier_on_the_curves_eV": {"HSE06": "over 2.5", "DD-r²SCAN": "over 2.5", "HISS": "over 2.5", "r²SCAN": "over 2.5"}, "Marcus's_barrier_eV": {"HSE06": "over 2.5", "DD-r²SCAN": "over 2.5", "HISS": "over 2.5", "r²SCAN": "over 2.5"}, "emitted_light_eV": {"HSE06": 2.53, "DD-r²SCAN": 2.56, "HISS": 2.65, "r²SCAN": 2.14}, "its_width_at_0_K_eV": {"HSE06": 0.33, "DD-r²SCAN": 0.31, "HISS": 0.36, "r²SCAN": 0.25}, "absorbed_light_that_frees_the_carrier_eV": {"HSE06": 2.96, "DD-r²SCAN": 2.95, "HISS": 3.15, "r²SCAN": 2.44}, "doubts_on_the_cross_section": "In HSE06 the capture releases over three times its relaxation energy, where one vibration gives far too little, and other routes usually take over. An attractive centre often captures much faster through its hydrogen-like states.", "direct_multiphonon_cross_section_at_300_K_cm²": {"HSE06": "under 1e-24", "DD-r²SCAN": "under 1e-24", "HISS": "under 1e-24", "r²SCAN": "under 1e-24"}, "in_HSE06": {"coupling_eV_per_u½Å": 0.047, "coupling_taken_at": "Be_C–C_i(0)", "Sommerfeld_factor_at_300_K": 16.0}}, "agreement_between_methods": {"the_level_lies": {"in the gap's upper half": "HSE06 and r²SCAN", "in the gap's lower half": "DD-r²SCAN and HISS"}, "the_lower_barrier_on_the_curves_is": {"neither, within 0.05 eV or both too high": "DD-r²SCAN, HISS and r²SCAN"}, "the_electron's_capture_is": {"inverted": "HSE06, DD-r²SCAN, HISS and r²SCAN"}, "the_hole's_capture_is": {"inverted": "HSE06, DD-r²SCAN, HISS and r²SCAN"}, "range_of_λ_among_the_hybrids_as_percent_of_its_mean": 23}, "atoms_in_HSE06": {"orbital_that_takes_the_carrier": "By Löwdin's projections at x = 0.5 and one k-point, which can make like atoms differ, it has 53% on C1 (mostly p), 9% on C6 (mostly p) and 7% on C5 (mostly p), and 2% on the half of the atoms that is furthest from the defect.", "bonds_and_near_distances_that_change_most_Å_from_0_to_-1": ["C1–Be1 1.530 → 1.596", "C5–Be1 1.665 → 1.637", "C3–C8 1.521 → 1.496", "C9–C11 1.507 → 1.486", "C10–C7 1.545 → 1.562", "C6–Be1 1.665 → 1.649"], "columns": "atom | place at x = 0, in Å from the defect's middle | move to x = 1, in Å | moments at x = 0 and 1, in μB", "nearest_atoms": ["C1 | -0.54 0.10 -0.54 | -0.15 0.06 0.02 | 0.00 0.47", "Be1 | 0.54 -0.10 0.54 | -0.03 -0.01 -0.03 | 0.00 0.03", "C2 | -0.28 1.30 -0.28 | -0.01 0.02 -0.02 | 0.00 0.04", "C3 | -1.45 -0.30 -1.45 | -0.02 -0.02 -0.04 | 0.00 0.05", "C4 | 1.40 0.96 1.40 | -0.01 -0.01 -0.01 | 0.00 -0.01", "C5 | 1.39 -1.02 -0.56 | 0.01 0.01 0.03 | 0.00 0.03", "C6 | -0.56 -1.02 1.39 | 0.02 0.00 0.01 | 0.00 0.06", "C7 | -2.31 -1.06 -0.46 | -0.01 -0.01 -0.03 | 0.00 0.04", "C8 | -0.46 -1.06 -2.31 | -0.01 0.00 0.00 | 0.00 0.03", "C9 | -1.33 1.88 0.54 | 0.02 0.03 0.01 | 0.00 0.04", "C10 | -1.39 -1.90 0.46 | 0.01 0.01 0.00 | 0.00 0.01", "C11 | -0.43 2.71 1.41 | 0.00 0.02 0.01 | 0.00 0.01"]}, "curves_in_HSE06": {"columns": "x | Q in u½Å | the cell's energy in eV above its own minimum, of Be_C–C_i(0) | of Be_C–C_i(-1). Brackets mark a point that the curve leaves out, as one charge's electrons are changing their state there or before it, and a dash one that wasn't obtained.", "points": ["-3.07 | -2.14 | 2.549 | (3.181)", "-2.21 | -1.54 | 1.382 | 1.991", "-1.45 | -1.01 | 0.604 | 1.132", "-0.72 | -0.50 | 0.147 | 0.534", "0.00 | 0.00 | 0.000 | 0.175", "0.25 | 0.17 | 0.017 | 0.099", "0.50 | 0.35 | 0.066 | 0.044", "0.75 | 0.52 | 0.148 | 0.011", "1.00 | 0.70 | 0.260 | 0.000", "1.89 | 1.32 | 0.896 | 0.157", "2.70 | 1.88 | 1.807 | 0.640", "3.43 | 2.39 | 2.901 | 1.432", "4.16 | 2.90 | 4.271 | 2.621"]}, "host_crystal": {"primitive_cell_Å": ["0.0000 1.7799 -1.7799", "-1.7799 -1.7799 0.0000", "0.0000 1.7799 1.7799"], "supercell_matrix": [[-3, 0, 3], [-3, 0, -3], [-3, -6, -3]], "nearest_image_Å": 10.7, "means_over_directions_in_r²SCAN": {"optical_permittivity": 5.78, "static_permittivity": 5.78}, "masses_of_one_band_and_valley_in_HSE06": {"electron": {"density_of_states": 0.48, "harmonic_mean": 0.37}, "hole": {"density_of_states": 0.61, "harmonic_mean": 0.33}}}, "notes_on_the_results": {"notes_with_values_in_HSE06_unless_they_name_another_method": ["This Be_C–C_i(0) lies 1.59 eV above the lowest that was found at that charge, and so is metastable. The level between the two charges' lowest states is at 4.38 eV from the valence band's edge.", "Be_C–C_i(-1) is never the lowest charge if another defect of the same atoms counts at 0 (a negative U), by at least 0.02 eV: 0 and -2 are equal at 4.36 eV from the valence band's edge.", "In HSE06 the level stops moving along the line before it reaches the conduction band. An excited state, which an extended curve may follow, or other motions could still take it there, so this doesn't show that electrons are captured slowly."]}, "run_times": ["HSE06 relaxation and search for lower electronic states in our DFT code, 4 runs (217 atoms): 22 to 31 s each on one H100.", "HSE06 in our DFT code: both charges' relaxations, the points of both curves, and the searches for lower electronic states (217 atoms): 173 s on one H100.", "HSE06 relaxation of the perfect supercell, and band edges in the primitive cell, in our DFT code (216 atoms): 9 s on one H200.", "HSE06 electron–phonon couplings with the band edges in our DFT code (217 atoms): 121 s on one H100.", "DD-r²SCAN in our DFT code: both charges' relaxations, the points of both curves, and the searches for lower electronic states (217 atoms): 220 s on one H100.", "DD-r²SCAN relaxation of the perfect supercell, and band edges in the primitive cell, in our DFT code (216 atoms): 15 s on one H200.", "HISS in our DFT code: both charges' relaxations, the points of both curves, and the searches for lower electronic states (217 atoms): 233 s on one H100.", "HISS relaxation of the perfect supercell, and band edges in the primitive cell, in our DFT code (216 atoms): 27 s on one H200.", "r²SCAN in our DFT code: both charges' relaxations, the points of both curves, and the searches for lower electronic states (217 atoms): 999 s on 32 vCPUs (AMD EPYC 9755).", "r²SCAN relaxation of the perfect supercell, and band edges in the primitive cell, in our DFT code (216 atoms): 27 s on 32 vCPUs (Intel Xeon)."]}